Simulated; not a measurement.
{"formula": "CdPt(PO4)2", "space_group": "C2/m", "property": "band gap", "method": {"name": "HSE06, without phonons or spin–orbit coupling, but for the values that name the coupling", "program": "dft", "known_error": "We have no test on such crystals, and in our tests on nine compounds of Pd, Pt or Ir without moments, none an oxide, fluoride or chloride, HSE06 missed the measured gap by 0.3 eV on average, either way."}, "notes": ["If this gap lies between the filled and the empty d levels of Pt, excitations within that shell can absorb light far below it.", "HSE06's band edges were sought on its k-mesh, at points where the ground state's bands lie at or near their edges, and where its own levels pointed to a narrower gap. So a place that symmetry doesn't fix is usually taken from those bands, and is only rough.", "The change that spin–orbit coupling makes to the gap is from HSE06 made self-consistent with it.", "Coordinates of k are in the reciprocal axes of the conventional cell."], "values": {"band_gap_eV": 3.29, "gap_type": "indirect", "valence_top_at": "zone-boundary point k = (1, 0, 0)", "conduction_bottom_at": "zone-boundary point k = (0.5, 0.5, −0.5)", "least_direct_gap_eV": 3.64, "least_direct_gap_at": "near k = (0.3, 0.5, 0.47)", "band_gap_with_spin_orbit_eV": 3.39, "least_direct_gap_with_spin_orbit_eV": 3.67}, "structure": {"cell": {"a": 7.884, "b": 5.222, "c": 6.93, "beta": 90.15}, "sites": [["Cd", "2a", 0, 0, 0], ["Pt", "2c", 0, 0, 0.5], ["P", "4i", 0.3549, 0, 0.2778], ["O", "4i", 0.2491, 0, 0.462], ["O", "4i", 0.2698, 0, 0.0848], ["O", "8j", 0.0266, 0.2561, 0.7153]], "relaxed_in": "r²SCAN", "starting_structure": "a calculated one, made by putting other elements into a structure from the Materials Project or the Crystallography Open Database and relaxing it with the learned potential PET-OMat"}, "ground_state": {"method": "r²SCAN", "program": "dft", "energy_above_hull_meV_per_atom": 11, "band_gap_eV": 1.94, "band_gap_with_spin_orbit_eV": 2.01, "magnetic_order": "none"}, "run_times": {"this_property": ["HSE06 single point with band energies, 2 runs (12 atoms): 11 s (36 k-points, bands at 2 k-points) and 32 s (75 k-points, bands at 10 k-points) on 16 vCPUs (Intel Xeon).", "HSE06+SOC single point with band energies (12 atoms, 36 k-points, bands at 2 k-points): 59 s on 16 vCPUs (AMD EPYC).", "Together these used 27 vCPU-minutes."]}}